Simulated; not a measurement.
{"formula": "VMoO5", "space_group": "P4/n", "property": "the band gap as a Kohn–Sham gap plus an explicit derivative discontinuity", "method": {"name": "the GLLB-SC potential, starting from the crystal as relaxed in r²SCAN+U+rVV10 (U = 1 eV on V and 2.7 eV on Mo)", "program": "GPAW 26.7.0", "run_in": "GLLB-SC", "in_general": "Kuisma and colleagues' potential (2010) models exact exchange, and jumps when an electron is added. It runs self-consistently on the ground state's structure, in any antiferromagnetic order, without spin–orbit coupling. Against measured gaps (Tran and Blaha's list, 2017), at measured cells, ours err by 0.35 eV without bias for 29 common s–p semiconductors. They average 0.8 eV too high for 19 wide-gap insulators, and 0.9 too low for four copper(I) compounds. GPAW gives the levels and the discontinuity, and our own scripts find the band edges. Any check in JDFTx uses pseudopotentials from an atomic solver of our own, since it can't read GPAW's files.", "caveats": ["GLLB-SC is erratic for antiferromagnets. In our tests Fe₂O₃'s gap lay 2.8 eV over the measured one, and those of MnO, Cr₂O₃, CoO and NiO 0.3 to 1.3 under."]}, "notes": ["GLLB-SC is erratic for antiferromagnets. In our tests Fe₂O₃'s gap lay 2.8 eV over the measured one, and those of MnO, Cr₂O₃, CoO and NiO 0.3 to 1.3 under. Where a second program found a gap too, that differed from GPAW's by up to 0.9 eV."], "caution": "Some of these results are doubtful; see the notes after them.", "structure": {"origin_choice": 2, "cell": {"a": 6.552, "c": 4.127}, "sites": [["V", "2c", 0.25, 0.25, 0.3434], ["Mo", "2a", 0.25, 0.75, 0], ["O", "2c", 0.25, 0.25, 0.7325], ["O", "8g", 0.0367, 0.6911, 0.7563]], "relaxed_in": "r²SCAN+U+rVV10 (U = 1 eV on V and 2.7 eV on Mo)", "starting_structure": "a measured one from the Crystallography Open Database"}, "values": {"band_gap_in_GLLB-SC_in_eV": 2.75, "excess_of_the_least_direct_gap_over_the_band_gap_in_GLLB-SC_in_eV": 0}, "notes_on_the_results": {"notes": ["Band gap in GLLB-SC, by GPAW, on the structure and in the magnetic order that r²SCAN+U+rVV10 gave: 2.75 eV, direct, at M. It began from free atoms with the ground state's moments, so a shell that has a choice of orbitals may have filled others than the ground state's.", "The Kohn–Sham levels lie 2.08 eV apart, and the derivative discontinuity raises the empty ones by 0.67 eV.", "Band gap in r²SCAN+U+rVV10 itself, by our DFT code in the ground state: 1.81 eV, direct, at M.", "Moments within atomic spheres in GLLB-SC: V 1.43 μB (r²SCAN+U+rVV10 has 0.67), O 0.04 to 0.32 μB (r²SCAN+U+rVV10 has 0.03)."], "on_the_method": {"caveats": ["Band gap in GLLB-SC, by GPAW, on the structure and in the magnetic order that r²SCAN+U+rVV10 gave: 2.75 eV, direct, at M. It began from free atoms with the ground state's moments, so a shell that has a choice of orbitals may have filled others than the ground state's."]}}, "run_times": {"this_calculation": ["GPAW, GLLB-SC ground state and band-edge search (14 atoms, 48 k-points, spin-polarised): 6.6 min on 16 vCPUs (Intel Xeon)."]}}